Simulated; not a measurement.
{"formula": "LaAgSnTe3", "space_group": "P2_1/m", "property": "Seebeck coefficient against doping and temperature", "of": {"carriers": "holes"}, "method": {"name": "Boltzmann equation at a constant relaxation time, on HSE06's bands with spin–orbit coupling, as our own script fitted them to its levels and r²SCAN's", "program": "The DFT code and BoltzTraP2 26.3.1", "known_error": "In our tests on 16 doped crystals with gaps under 1 eV in r²SCAN, it missed 66 measured coefficients by 20 μV/K in the median, and nine in ten by under 70. Our checks add no k-points between the lines that a note describes, so a value can occasionally be off by several times what they show, above all where many bands cross near an edge, as in a supercell."}, "notes": ["Each mass is that of one parabolic band with as many holes and the same conductivity or Seebeck coefficient.", "The values without an axis are for grains of all orientations side by side. In so low a symmetry the axes are the conductivity's principal ones, which are found anew at each doping and temperature.", "While one sign of carrier conducts, the coefficient depends on how the relaxation time changes with energy, and not on its length. The second set of values has scattering in proportion to the density of states, which in doped crystals missed measurements by more, nearly always falling short, and sometimes had the wrong sign.", "The highest power factor is sought among the dopings of 10¹⁷ to 10²¹ per cm³ that give the coefficient the carriers' own sign, and leave the Fermi level within 0.5 eV of the gap.", "Doping only moves the Fermi level in the static crystal's bands, which is crude at 10²¹ per cm³. Phonon drag and polarons are left out, and whether the crystal can be so doped or so heated isn't calculated.", "The remaining notes are on the crystal's structure and ground state.", "r²SCAN+rVV10 puts Cu's and Ag's filled d levels too high, so such a compound's gap is typically 0.6 to 1.1 eV too narrow, and can close."], "structure": {"cell": {"a": 9.117, "b": 4.36, "c": 9.734, "beta": 102.48}, "sites": [["Ag", "2e", 0.0784, 0.25, 0.0772], ["La", "2e", 0.1764, 0.25, 0.7387], ["Sn", "2e", 0.6628, 0.25, 0.6546], ["Te", "2e", 0.0931, 0.25, 0.3746], ["Te", "2e", 0.5832, 0.25, 0.3354], ["Te", "2e", 0.7512, 0.25, 0.0018]], "relaxed_in": "r²SCAN+rVV10", "starting_structure": "a calculated one from the Alexandria database"}, "values": {"net_doping_per_cm3": [1e+18, 1e+19, 1e+20, 1e+21], "seebeck_coefficient_microvolt_per_K": {"300 K": [388, 194, 64, 18], "600 K": [479, 284, 122, 43], "900 K": [541, 352, 176, 70]}, "seebeck_coefficient_with_scattering_by_density_of_states_microvolt_per_K": {"300 K": [356, 158, 20, -14], "600 K": [422, 225, 51, -35], "900 K": [472, 277, 91, -33]}, "seebeck_coefficient_by_axis_microvolt_per_K": {"best conducting": {"300 K": [385, 191, 60, 4], "600 K": [473, 278, 114, 21], "900 K": [530, 340, 162, 44]}, "second": {"300 K": [390, 196, 66, 39], "600 K": [480, 285, 120, 77], "900 K": [539, 347, 168, 110]}, "third": {"300 K": [410, 213, 80, 13], "600 K": [522, 328, 181, 34], "900 K": [614, 433, 260, 56]}}, "conductivity_over_relaxation_time_1e18_per_ohm_m_s": {"300 K": [0.091, 0.89, 6.7, 26], "600 K": [0.075, 0.73, 5.9, 24], "900 K": [0.058, 0.57, 4.8, 22]}, "conductivity_over_relaxation_time_by_axis_1e18_per_ohm_m_s": {"best conducting": {"300 K": [0.17, 1.6, 12, 35], "600 K": [0.13, 1.3, 10, 32], "900 K": [0.099, 0.96, 7.9, 30]}, "second": {"300 K": [0.089, 0.88, 6.8, 27], "600 K": [0.075, 0.73, 6.0, 26], "900 K": [0.058, 0.56, 4.7, 24]}, "third": {"300 K": [0.016, 0.17, 1.6, 15], "600 K": [0.017, 0.17, 1.7, 14], "900 K": [0.018, 0.18, 1.8, 13]}}, "undoped_seebeck_coefficient_microvolt_per_K": {"600 K": 338, "900 K": 202}, "undoped_seebeck_coefficient_with_scattering_by_density_of_states_microvolt_per_K": {"600 K": 746, "900 K": 511}, "undoped_seebeck_coefficient_by_axis_microvolt_per_K": {"best conducting": {"600 K": 380, "900 K": 180}, "second": {"600 K": 526, "900 K": 366}, "third": {"600 K": -246, "900 K": -36}}, "undoped_conductivity_over_relaxation_time_1e18_per_ohm_m_s": {"600 K": 0.00012, "900 K": 0.0074}, "undoped_conductivity_over_relaxation_time_by_axis_1e18_per_ohm_m_s": {"best conducting": {"600 K": 0.0002, "900 K": 0.013}, "second": {"600 K": 0.0001, "900 K": 0.0063}, "third": {"600 K": 4.8e-05, "900 K": 0.0031}}, "undoped_carriers_of_each_sign_per_cm3": {"600 K": 1100000000000000.0, "900 K": 8.4e+16}, "fermi_level_below_the_valence_band_top_eV": {"300 K": [-0.06, 0.01, 0.14, 0.4], "600 K": [-0.17, -0.05, 0.12, 0.39], "900 K": [-0.32, -0.14, 0.07, 0.36]}, "conductivity_mass_in_electron_masses": {"300 K": [0.31, 0.32, 0.42, 1.1], "600 K": [0.38, 0.39, 0.48, 1.2], "900 K": [0.49, 0.5, 0.59, 1.3]}, "seebeck_mass_in_electron_masses": {"300 K": [0.44, 0.42, 0.47, 0.6], "600 K": [0.45, 0.45, 0.5, 0.73], "900 K": [0.51, 0.51, 0.56, 0.8]}, "highest_power_factor_over_relaxation_time_1e10_W_per_m_K2_s": {"300 K": 3.4, "600 K": 8.9, "900 K": 15}, "doping_at_that_power_factor_per_cm3": {"300 K": 2e+19, "600 K": 8e+19, "900 K": 2e+20}, "seebeck_coefficient_at_that_power_factor_microvolt_per_K": {"300 K": 161, "600 K": 137, "900 K": 146}, "gap_of_these_bands_eV": 1.11}, "ground_state": {"method": "r²SCAN+rVV10", "program": "dft", "energy_above_hull_meV_per_atom": 41, "magnetic_order": "none"}, "notes_on_the_results": {"notes": ["The bands are r²SCAN's, corrected by a fit to HSE06's own levels at 48 k-points. Near the edges the fit misses a point that is left out of it by about 8 meV, on average.", "The bands have a gap of 1.11 eV, against a gap of 0.94 eV in r²SCAN with spin–orbit coupling. HSE06 places f bands only roughly, so these results would be unreliable if the narrow f bands of La lay near a band edge, which this calculation doesn't tell.", "Within 0.3 eV of their top, the valence bands have maxima at the zone-boundary point k = (0.5, 0, −0.5) (one valley). Here k is in the reciprocal axes of the conventional cell. Valleys with a barrier of under 15 meV between them count as one. Where two bands cross, the interpolation can make the crossing look like a valley.", "The sums count the calculated bands' states within 1.2 eV of the band edges, with BoltzTraP2's limit on the Fermi function's argument (fd._FD_XMAX) set to 60. For the second set, our script finds the mean squared velocity at each energy in bins of 0.005 meV, on up to eight randomly shifted k-meshes.", "BoltzTraP2 interpolated the bands from 1,136 k-points that symmetry leaves distinct, and misses further points near the edges by about 1 meV. The crystal's lattice planes lie up to 9.5 Å apart, so each k-point near a band edge was put on a line of 16 across the zone, at right angles to those planes. As a check, the sums were repeated with lines of half as many, and with a Fourier series that is smoother from one line to the next, each time with other random shifts. That changes the given tables of Seebeck coefficients and conductivities by 2% or less, with a coefficient's size taken as at least 86 μV/K and at most 500.", "The undoped values hang on the gap, and the coefficient above all on the assumption that electrons and holes have the same relaxation time. At 600 and 900 K they hold only for a perfect crystal, since a real one's defects can outnumber so few carriers. At 300 K so few carriers cross the gap that they aren't given."]}, "run_times": {"this_property": ["r²SCAN single point, 2 runs (12 atoms): 13 s (24 k-points) and 23 s (100 k-points) on 4 vCPUs (AMD EPYC).", "r²SCAN single point with band energies (12 atoms, 24 k-points, bands at 85 k-points): 16 s on 16 vCPUs (AMD EPYC).", "r²SCAN single point with band energies (12 atoms, 24 k-points, bands at 22 k-points): 29 s on 4 vCPUs (AMD EPYC).", "r²SCAN+SOC single point with band energies, 8 runs (12 atoms, 24 k-points): from 24 s (bands at 6 k-points) to 77 s (bands at 66 k-points) on 16 vCPUs (Intel Xeon), summing to 7.2 min.", "Gaussian-process model of a hybrid's correction to the bands, 4 runs: 2 s each on 4 vCPUs (AMD EPYC), summing to 8 s.", "HSE06+SOC single point with band energies, 4 runs (12 atoms, 12 k-points, light settings): from 2.0 min to 3.5 min (both of those: bands at 9 k-points) on 32 vCPUs (Intel Xeon), summing to 11 min.", "r²SCAN+SOC single point with band energies, 11 runs (12 atoms, 24 k-points): from 61 s to 2.5 min (both of those: bands at 79 k-points) on 16 vCPUs (Intel Xeon), summing to 18 min.", "BoltzTraP2, band interpolation and Boltzmann transport, 3 runs (12 atoms, 11 bands): from 9 s (571 irreducible k-points) to 18 s (1,136 irreducible k-points) on 4 vCPUs (AMD EPYC), summing to 44 s.", "BoltzTraP2, band interpolation and search for valleys (12 atoms, 11 bands, 274 irreducible k-points): 4 s on 4 vCPUs (AMD EPYC).", "Together these used 13 vCPU-hours."]}}